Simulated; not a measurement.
{"formula": "MgZn2P2", "space_group": "P-3m1", "property": "relaxed structure and formation energy", "method": {"name": "r²SCAN", "program": "dft", "known_error": "On compounds other than oxides and halides in our tests, it missed measured formation enthalpies by 0.06 eV per atom and volumes by 1.6% on average. Its competing phases and elements may have used any of our builds. Put on one zero, their energies agreed within 0.13 meV per atom in nine of ten, but about one magnetic run in fifty ended in another state."}, "notes": ["A learned potential took the relaxation's first steps, and DFT finished it. No distortion of lower symmetry was looked for, except any that an order of spins or orbitals brings, so the crystal may be unstable against one.", "The hull is built from a list of measured and predicted phases of these elements, in the same method. Most of those were relaxed by a learned potential and then loosely by DFT, which in a few left the potential's cell as it was.", "The formation energy is relative to hcp Mg, hcp Zn and black P (measured enthalpies usually start from red P or else from white P, which lies higher).", "Our list of phases has no other structure of this formula, so none was compared."], "values": {"formation_energy_eV_per_atom": -0.487, "energy_above_hull_meV_per_atom": 0, "cohesive_energy_eV_per_atom": 2.77, "band_gap_eV": 0.93, "gap_is_direct": false, "least_direct_gap_eV": 1.72, "density_g_per_cm3": 4.17, "volume_Å3_per_atom": 17.27, "magnetic_order": "none", "dimensions_of_bonding": 3, "is_polar": false, "nearest_neighbours_Å": {"Zn–P": 2.4, "Mg–P": 2.76}, "neighbours": {"Mg": "6 P at 2.76 Å [MgP₆ octahedron]", "Zn": "4 P (3 at 2.40 and 1 at 2.52 Å) and 3 Zn at 2.84 Å [ZnP₄ tetrahedron]", "P": "4 Zn (3 at 2.40 and 1 at 2.52 Å) and 3 Mg at 2.76 Å"}, "shortest_distances_of_other_pairs_Å": {"Mg–Zn": 3.29, "Mg–Mg": 3.92}, "lowest_mixture_of_other_formulas": [{"formula": "Zn3P2", "space_group": "P4_2/nmc", "share_of_atoms": 0.667, "formation_energy_eV_per_atom": -0.277, "structure_is_from": "the Materials Project"}, {"formula": "Mg3P2", "space_group": "Ia-3", "share_of_atoms": 0.333, "formation_energy_eV_per_atom": -0.824, "structure_is_from": "the Materials Project"}], "energy_above_that_mixture_meV_per_atom": -28}, "structure": {"cell": {"a": 3.922, "c": 6.484}, "sites": [["Mg", "1a", 0, 0, 0], ["Zn", "2d", "1/3", "2/3", 0.3675], ["P", "2d", "1/3", "2/3", 0.7562]], "relaxed_in": "r²SCAN", "before_relaxation": {"source": "a calculated one, made by putting other elements into a structure from the Materials Project or the Crystallography Open Database and relaxing it with the learned potential PET-OMat", "space_group": "P-3m1", "cell": {"a": 3.958, "c": 6.501}, "sites": [["Mg", "1a", 0, 0, 0], ["Zn", "2d", "1/3", "2/3", 0.3668], ["P", "2d", "1/3", "2/3", 0.758]]}}, "notes_on_the_results": {"notes": ["Through its 6 P, Mg shares edges with 6 Mg and 6 Zn, and corners with 12 Zn. Through its 4 P, Zn shares edges with 3 Mg and 3 Zn, and corners with 6 Mg and 6 Zn (Zn–P–Zn 109°).", "The relaxed crystal is itself among the listed phases, one built by analogy with a form of CaZn₂P₂.", "No moments survive from a start with parallel spins.", "The band gap is indirect, from Γ to a point near k = (0.41, 0, 0.34). The least direct gap lies at Γ. Here k is in the reciprocal axes of the conventional cell.", "At its size, the gap in r²SCAN is typically 20 to 40% too narrow, by our tests, and can be under half the real one."]}, "run_times": {"relaxation_and_ground_state": ["The learned potential PET-MAD, first guess at the structure, which DFT may not use (5 atoms): 10 s on 4 vCPUs (AMD EPYC).", "r²SCAN single point, 2 runs (5 atoms): 6 s (450 k-points) and 12 s (144 k-points, spin-polarised) on 4 vCPUs (Intel Xeon).", "r²SCAN relaxation (5 atoms, 144 k-points, 4 steps): 6 s on 4 vCPUs (Intel Xeon 6975P-C).", "r²SCAN single point with band energies, 4 runs (5 atoms, 144 k-points): from 3 s (bands at 100 k-points) to 6 s (bands at 53 k-points) on 4 vCPUs, summing to 18 s.", "Together these used 3.5 vCPU-minutes."]}}